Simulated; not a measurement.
{"formula": "ZnTiAs2O6", "space_group": "Pm", "property": "relaxed structure and formation energy", "method": {"name": "r²SCAN", "program": "dft", "known_error": "On oxides and halides in our tests, it missed measured formation enthalpies by 0.07 eV per atom and volumes by 1% on average. Its competing phases and elements may have used any of our builds. Put on one zero, their energies agreed within 0.13 meV per atom in nine of ten, but about one magnetic run in fifty ended in another state."}, "notes": ["The hull is built from a list of measured and predicted phases of these elements, in the same method. Most of those were relaxed by a learned potential and then loosely by DFT, which in a few left the potential's cell as it was.", "In our tests the cohesive energies of 22 transition metals missed by 0.4 eV per atom on average, and a compound carries its elements' errors in proportion.", "A label such as As1 counts that element's sites, in the structure's order.", "Our list of phases has no other structure of this formula, so none was compared.", "In a wide-gap oxide of Ti, V, Nb, Ta, Mo or W, the gap in r²SCAN is typically 0 to 15% below the measured edge of absorption, by our tests."], "caution": "Some of these results are doubtful; see the notes after them.", "structure": {"cell": {"a": 3.911, "b": 5.671, "c": 6.163, "beta": 94.81}, "sites": [["Zn", "1a", 0, 0, 0], ["Ti", "1b", 0.0213, 0.5, 0.4494], ["As", "1a", 0.3913, 0, 0.6072], ["As", "1b", 0.3694, 0.5, 0.086], ["O", "1a", 0.5075, 0, 0.8891], ["O", "1b", 0.5509, 0.5, 0.3792], ["O", "2c", 0.086, 0.2413, 0.6298], ["O", "2c", 0.078, 0.2843, 0.1714]], "relaxed_in": "r²SCAN", "before_relaxation": {"source": "a calculated one from the Alexandria database", "space_group": "Pm", "cell": {"a": 4.695, "b": 5.44, "c": 5.671, "beta": 98.31}, "sites": [["Zn", "1a", 0, 0, 0], ["Ti", "1b", 0.0227, 0.5, 0.4762], ["As", "1a", 0.4051, 0, 0.6425], ["As", "1b", 0.3916, 0.5, 0.115], ["O", "1a", 0.582, 0, 0.9402], ["O", "1b", 0.6346, 0.5, 0.4128], ["O", "2c", 0.133, 0.2393, 0.6961], ["O", "2c", 0.148, 0.2766, 0.2225]]}}, "values": {"formation_energy_eV_per_atom": -1.905, "energy_above_hull_meV_per_atom": 75, "cohesive_energy_eV_per_atom": 4.8, "band_gap_eV": 3.05, "gap_is_direct": false, "least_direct_gap_eV": 3.2, "density_g_per_cm3": 4.38, "volume_Å3_per_atom": 13.62, "magnetic_order": "none", "dimensions_of_bonding": 3, "is_polar": true, "nearest_neighbours_Å": {"As–O": 1.76, "Ti–O": 1.85, "Zn–O": 1.94}, "neighbours": {"Zn": "6 O (4 at 1.94 to 2.15 and 2 at 2.71 Å) [ZnO₆ octahedron, uneven bonds, angles 61 to 113°]", "Ti": "6 O (3 at 1.85, 2 at 2.13 and 1 at 2.15 Å) [TiO₆ octahedron, uneven bonds, angles 70 to 105°]", "As1 and As2": "3 O at 1.76 to 1.88 Å [AsO₃ trigonal pyramid]", "O1": "1 As at 1.76 Å and 2 Zn at 1.99 and 2.15 Å", "O2": "2 Ti at 1.85 and 2.15 Å and 1 As at 1.88 Å", "O3": "1 As at 1.83 Å, 1 Ti at 1.85 Å (As–O–Ti 127°) and 1 Zn at 2.71 Å", "O4": "1 As at 1.78 Å, 1 Zn at 1.94 Å and 1 Ti at 2.13 Å"}, "shortest_distances_of_other_pairs_Å": {"Zn–As": 2.97, "Zn–Zn": 3.91, "Ti–Ti": 3.91, "Zn–Ti": 3.96}, "lowest_mixture_of_other_formulas": [{"formula": "ZnAs2O4", "space_group": "P2_1/c", "share_of_atoms": 0.7, "formation_energy_eV_per_atom": -1.404, "structure_is_from": "the Materials Project"}, {"formula": "TiO2", "space_group": "I4_1/amd", "share_of_atoms": 0.3, "formation_energy_eV_per_atom": -3.326, "structure_is_from": "the Materials Project"}], "energy_above_that_mixture_meV_per_atom": 75}, "notes_on_the_results": {"notes": ["DFT reaches this structure both by itself and after a learned potential has taken the relaxation's first steps. No distortion of lower symmetry was looked for, except any that an order of spins or orbitals brings, so the crystal may be unstable against one.", "The crystal's relaxation moved far from the starting structure.", "Through its 6 O, Zn shares a face with 1 As, and corners with 2 Zn (Zn–O–Zn 142°), 4 Ti and 3 As. Through its 6 O, Ti shares a face with 1 As, and corners with 4 Zn, 2 Ti (Ti–O–Ti 155°) and 3 As. Through its 3 O, As1 shares a face with 1 Zn, and corners with 1 Zn and 2 Ti. Through its 3 O, As2 shares a face with 1 Ti, and corners with 2 Zn and 1 Ti.", "The formation energy is relative to hcp Zn, ω-Ti (lower in r²SCAN than its usual form), black As (not its usual form) and O₂ molecules.", "The TiO₂ in the mixture lies 14 meV per atom below its usual form, which is in space group P4_2/mnm (COD 9001681).", "No moments survive from a start with parallel spins.", "The band gap is indirect, from the zone-boundary point k = (0, 0.5, 0) to a point near k = (0.28, 0, −0.47). The least direct gap lies at a point near k = (0.39, 0.47, −0.01). Here k is in the reciprocal axes of the conventional cell."]}, "run_times": {"relaxation_and_ground_state": ["The learned potential PET-MAD, first guess at the structure, which DFT may not use (10 atoms): 17 s on 4 vCPUs (AMD EPYC).", "r²SCAN single point, 3 runs (10 atoms): from 14 s (60 k-points, spin-polarised) to 15 s (300 k-points) on 4 vCPUs (AMD EPYC), summing to 43 s.", "r²SCAN relaxation, 3 runs (10 atoms): from 8 s (48 k-points, 2 steps) to 18 s (40 k-points, 11 steps) on 4 vCPUs (AMD EPYC), summing to 44 s.", "r²SCAN single point with band energies, 3 runs (10 atoms, 60 k-points): from 12 s (bands at 17 k-points) to 19 s (bands at 157 k-points) on 4 vCPUs (AMD EPYC), summing to 48 s.", "Together these used 10 vCPU-minutes."]}}